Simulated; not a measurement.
{"formula": "C4H16B5NO11", "space_group": "P1", "property": "refractive index and optical absorption", "method": {"name": "r²SCAN+rVV10 by independent particles, moved to HSE06's gap, without excitons, local fields, phonons or spin–orbit coupling", "program": "dft", "known_error": "In our tests on three crystals of molecules or rare-gas atoms the refractive index was 6 to 9% too high, partly because their relaxed cells are denser than the measured ones."}, "notes": ["The onsets rest on HSE06's gap, which is too narrow in such crystals, and leave out excitons, which lower a real edge and so take back much of that error, or reverse it. In our two tests, that gap lay 0.3 and 0.4 eV above the measured edge of absorption.", "The remaining notes are on the crystal's structure and ground state.", "In a crystal of molecules, the gap in r²SCAN+rVV10 was typically 35 to 45% narrower than by G₀W₀ in our tests."], "structure": {"cell": {"a": 8.746, "b": 9.381, "c": 9.658, "alpha": 73.68, "beta": 74.71, "gamma": 62.94}, "sites": [["C", "1a", 0, 0, 0], ["C", "1a", 0.0453, 0.4421, 0.7784], ["C", "1a", 0.0274, 0.7152, 0.6234], ["C", "1a", 0.1132, 0.7909, 0.22], ["C", "1a", 0.1351, 0.8321, 0.0531], ["C", "1a", 0.3182, 0.8183, 0.9873], ["C", "1a", 0.7565, 0.6632, 0.7219], ["C", "1a", 0.9507, 0.5881, 0.6678], ["H", "1a", -0.0057, 0.6975, 0.0733], ["H", "1a", 0.0098, 0.0247, 0.8812], ["H", "1a", 0.0215, 0.0916, 0.0313], ["H", "1a", 0.1112, 0.4649, 0.4965], ["H", "1a", 0.0852, 0.7373, 0.9003], ["H", "1a", 0.1229, 0.8847, 0.2593], ["H", "1a", 0.184, 0.3841, 0.7364], ["H", "1a", 0.167, 0.6553, 0.5852], ["H", "1a", 0.193, 0.0138, 0.5669], ["H", "1a", 0.2071, 0.5932, 0.0197], ["H", "1a", 0.2162, 0.6726, 0.2552], ["H", "1a", 0.3355, 0.8427, 0.8683], ["H", "1a", 0.3368, 0.9093, 0.0224], ["H", "1a", 0.4161, 0.6972, 0.0237], ["H", "1a", 0.4228, 0.8463, 0.4265], ["H", "1a", 0.4351, 0.3475, 0.4193], ["H", "1a", 0.431, 0.2948, 0.98], ["H", "1a", 0.6151, 0.0969, 0.3338], ["H", "1a", 0.6348, 0.1384, 0.7799], ["H", "1a", 0.6481, 0.5911, 0.3375], ["H", "1a", 0.7045, 0.5711, 0.7483], ["H", "1a", 0.6872, 0.7648, 0.6406], ["H", "1a", 0.7322, 0.7084, 0.8214], ["H", "1a", 0.8663, 0.8855, 0.3065], ["H", "1a", 0.8684, 0.0118, 0.0504], ["H", "1a", 0.8674, 0.4206, 0.1917], ["H", "1a", 0.8877, 0.8764, 0.7516], ["H", "1a", 0.9169, 0.4543, 0.545], ["H", "1a", 0.9412, 0.6252, 0.4423], ["H", "1a", 0.9919, 0.351, 0.8047], ["H", "1a", 0.969, 0.8077, 0.5323], ["H", "1a", 1.0303, 0.4809, 0.8793], ["B", "1a", 0.108, 0.2591, 0.207], ["B", "1a", 0.3023, 0.2982, 0.311], ["B", "1a", 0.4139, 0.0626, 0.1882], ["B", "1a", 0.4443, 0.6625, 0.5915], ["B", "1a", 0.4431, 0.4526, 0.7992], ["B", "1a", 0.6293, 0.9822, 0.9633], ["B", "1a", 0.6324, 0.7757, 0.1746], ["B", "1a", 0.6411, 0.3728, 0.5691], ["B", "1a", 0.7551, 0.1434, 0.4381], ["B", "1a", 0.9505, 0.1722, 0.5489], ["O", "1a", 0.1097, 0.1229, 0.5833], ["O", "1a", 0.1431, 0.3591, 0.2663], ["O", "1a", 0.2327, 0.1108, 0.1844], ["O", "1a", 0.3207, 0.3894, 0.3883], ["O", "1a", 0.3765, 0.8236, 0.5315], ["O", "1a", 0.3877, 0.6159, 0.7374], ["O", "1a", 0.3859, 0.4142, 0.9442], ["O", "1a", 0.433, 0.1556, 0.2786], ["O", "1a", 0.4984, 0.8879, 0.2492], ["O", "1a", 0.5031, 0.0975, 0.0377], ["O", "1a", 0.5487, 0.3365, 0.717], ["O", "1a", 0.5651, 0.5485, 0.511], ["O", "1a", 0.6247, 0.2857, 0.4729], ["O", "1a", 0.6908, 0.0201, 0.819], ["O", "1a", 0.7016, 0.821, 0.0316], ["O", "1a", 0.7034, 0.615, 0.2355], ["O", "1a", 0.7309, 0.0532, 0.364], ["O", "1a", 0.8242, 0.3193, 0.5782], ["O", "1a", 0.9146, 0.081, 0.4819], ["O", "1a", 0.9473, 0.3116, 0.1734], ["O", "1a", 0.9504, 0.7796, 0.2794], ["O", "1a", 1.0053, 0.79, 0.7392], ["N", "1a", 0.1044, 0.7063, 0.0087], ["N", "1a", 0.98, 0.5298, 0.5295]], "relaxed_in": "r²SCAN+rVV10", "starting_structure": "a measured one from the Crystallography Open Database"}, "values": {"refractive_index_at_long_wavelengths": 1.49, "electronic_permittivity": 2.23, "refractive_index_at_589_nm": 1.5, "refractive_index_at_589_nm_by_polarisation": {"at 36° from a": 1.48, "at 19° from c": 1.49, "at 52° from b": 1.53}, "birefringence_at_long_wavelengths": 0.044, "birefringence_at_589_nm": 0.045, "abbe_number": 83, "onset_of_direct_absorption_at_1_per_μm_eV": 8.26, "onset_above_band_gap_eV": 1.0, "onset_of_direct_absorption_at_10_per_μm_eV": 9.09, "direct_absorption_at_589_nm_per_μm": 0, "efficiency_of_an_ideal_solar_cell_0.5_μm_thick_by_direct_absorption_percent": 0.0}, "ground_state": {"method": "r²SCAN+rVV10", "program": "dft", "energy_above_hull_meV_per_atom": 43, "magnetic_order": "none"}, "notes_on_the_results": {"notes": ["Every transition is moved up by 1.24 eV, which makes the least direct gap 7.26 eV, as in HSE06. That is also its band gap.", "The transition across r²SCAN+rVV10's least direct gap, at Γ, is weak: its Kane energy 2|p|²/m is 0.02 eV, as a mean over polarisations. The first transition at that point whose mean Kane energy is 1 eV or more lies 2.12 eV higher.", "Direct absorption that is under 1 per μm, but can still matter in a thick piece, begins at the least direct gap of 7.26 eV.", "Some polarisation reaches 1 per μm at 8.09 eV, and at 8.52 eV all of them do, a spread of 0.43 eV. The first polarisation lies at 36° from a and the last at 51° from b, 79° apart.", "Up to 14 eV, the mean ε₂, smoothed by 0.1 eV, has peaks of 1.9 at 10.2 eV and 2.0 at 11.7 eV."]}, "run_times": {"this_property": ["HSE06 single point with band energies (74 atoms, 12 k-points, bands at 6 k-points): 84 s on 32 vCPUs (Intel Xeon).", "r²SCAN+rVV10 single point with independent-particle optics (74 atoms, 36 k-points, 297 bands, k·p interpolation between the k-points): 3.4 min on 16 vCPUs (Intel Xeon).", "r²SCAN+rVV10 single point with independent-particle optics (74 atoms, 36 k-points, 1 k-point for the optics, 124 empty bands): 2.2 min on 16 vCPUs (Intel Xeon).", "Together these used 2.2 vCPU-hours."]}}